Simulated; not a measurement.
{"property": "core-level binding energies and their shifts (XPS)", "surface": "bare GaN(10-10)", "species": "N2O (nitrous oxide), adsorbed whole. Its O is bonded to 1 Ga of the surface; 1 of its N is bonded to 1 N of the surface.", "structure_from": "r²SCAN+rVV10 in our DFT code relaxed it, after a search with a learned potential. It's the lowest structure found in which the adsorbate stays whole, and its reactions, which may lead lower, weren't searched for. In that functional it lies at -1.14 eV from the clean slab and the free adsorbate.", "series": ["Core levels after adsorption of oxidants on bare GaN(10-10), changing the oxidant", "Core levels after adsorption of N2O on the bare nonpolar faces of hexagonal semiconductors, changing the compound"], "slab": "The slab was cut from the bulk crystal, with 4 bilayers and a bare, relaxed back. The lowest 2 are held. Here its cell has 48 Ga, 50 N and O in all, on 0.99 nm², which makes 1.01 of the added species per nm².", "definition": "A binding energy is the energy that takes one electron out of that atom's core shell, with the other electrons relaxed and the nuclei held, as in the main line of an X-ray photoelectron spectrum (XPS). It counts from the clean face's vacuum level, with the substrate's own lines held where they are on the clean face, as spectra are aligned in practice. A measured spectrum counts from the sample's Fermi level, and so lies several eV lower, so it's the distances between the lines here, the substrate's included, that compare with one. A shift is this line less the other, so that a positive one is a higher binding energy. Its initial-state part is the change in the depth of the shell's Kohn–Sham level without a hole, and its final-state part is the rest, which is negative where the hole is better screened. Satellites, multiplets and vibrations are left out.", "method": "Plane-wave PAW DFT in VASP 6.6.1, in r²SCAN, HSE06 and PBEsol, all on that one structure, with a cutoff of 450 eV, real-space projectors, Gaussian smearing of 0.05 eV, the Γ point, and the Coulomb kernel cut off across the vacuum. The PAW files are Ga_d, N_GW and O. Each energy is the difference of two self-consistent total energies, with and without the hole (ΔSCF). The hole is spherical and has no spin, and the rest of the core is frozen. The runs have no spin. The electron leaves the slab. Our own classical correction turns the thin slab, with a hole in every cell, into a thick solid with one hole. It treats the hole as a charge in a layered dielectric (after Komsa and Pasquarello, Phys. Rev. Lett. 110, 095505, 2013), whose permittivity is the slab's own answer to a field in r²SCAN. With a hole the bands' fillings are held, with few or no empty bands, so VASP's warnings of too few bands and of their order are expected. The energy is minimised until a step gains under 3 meV, or for at most 16 steps (twice, if those still gain over 30), in PBEsol from the ground state's orbitals, and then in each other functional from the last one's. That aims at the state which grows out of the ground state, though where the hole pulls an empty level down, electrons can drift into it. Charges are Bader's, from critic2, and count the hole's own. They're only a rough guide to a shift, since a hole makes its atom's basin swell, and the border between two atoms of one element moves easily. So a species' gain of Bader electrons overstates what the hole draws from the slab, most of all where its atom is bonded to the surface. A bond here is a distance within about 0.4 Å of the sum of two covalent radii.", "scale": "The calculation gives only differences, so each functional is made to match one measured line of each element, which no shift depends on: O 1s at 539.9 eV in H2O gas (as given by Ozaki et al., 2016); N 1s at 405.52 eV in NH3 gas (as given by Jana and Herbert, 2023); Ga 2p3/2 at 1116.4 eV from the Fermi level in gallium (as given by the X-Ray Data Booklet), with HSE06 made to match r²SCAN on GaMe3 gas instead. ", "known_errors": "Our lab check was on OH, water and small molecules on oxides, half of them on TiO₂. r²SCAN missed 14 measured shifts between two lines of one element in one sample by 0.30 eV on average, or 11% of their mean size (HSE06 by 0.31 eV and PBEsol by 0.29 eV), and by 1.1 at most, and had the right sign in 14 of the 14 of 0.2 eV or more. It missed 4 distances between lines of unlike elements by 0.34 eV on average, or 0.16% (HSE06 by 0.26 eV and PBEsol by 0.53 eV), and by 0.5 at most. That met our own marks. It had no case like this one, with such a species on this sort of substrate, so these values' errors may be larger. The scale of Ga is set in a metallic crystal, and carries over to other materials less well. On such scales r²SCAN's binding energies of gases were off from measurements by -0.1 to +0.1 eV for Sn, -1.2 to -0.3 eV for Ti, -1.1 to -0.3 eV for Cr, +0.3 to +0.4 eV for Fe and +0.2 to +0.9 eV for Co (at most 0.3%), and no other element was tested. A distance between such a line and another element's has that error too, and shifts between like compounds should be surer. On the molecules by which we chose the PAW files, r²SCAN's shifts differed on average from those of all-electron PySCF, whose whole core relaxes, by 0.03 eV for O (2%; 8 molecules; 0.05 eV in the final-state part alone), 0.04 eV for N (1%; 8 molecules; 0.02 eV in the final-state part alone) and 0.04 eV for Ga (2%; 4 molecules; 0.29 eV in the final-state part alone). In tests on a few insulators and semiconductors, a line moved by 0.03 eV on average and 0.16 at most with the holes twice as far apart, at the same coverage (21 holes, in PBEsol); by 0.03 eV on average and 0.10 at most with a thicker slab (9 holes, in PBEsol); by 0.01 eV on average and 0.08 at most with a finer k-mesh (15 holes, in PBEsol); by 0.03 eV on average and 0.13 at most with a cutoff of 600 eV and exact projectors (9 holes, in r²SCAN). Between our thin slabs of one compound, the distance of the substrate's own lines from each other varies by up to about 0.4 eV (0.7 in SrTiO₃). No shift of a surface species from a free molecule was checked against measurements, and such a one also has the error of the face's vacuum level. The lines are for this coverage, and include the field of the species in the other cells. In three PBEsol tests outside metals, a quarter of the coverage moved a line by 0.14 to 0.37 eV, or 14 to 27% of the species' change to the vacuum level. A line also depends on its structure: bonds 0.02 Å shorter moved one molecule's Hf 4f by 0.22 eV.", "substrate": {"about": "Its own lines are of a hole on one atom near the clean slab's middle, which is only 5 Å under its outermost atoms, moved by their initial-state shifts to the mean of that element's atoms there.", "binding_energy_eV": {"Ga 2p3/2": {"r²SCAN": 1121.56, "HSE06": 1121.52, "PBEsol": 1121.49}, "N 1s": {"r²SCAN": 401.79, "HSE06": 401.79, "PBEsol": 402.08}}, "electronic_permittivity_in_the_slab's_middle_in_r²SCAN": 5.9, "change_of_the_vacuum_level_from_the_clean_face's_in_r²SCAN_eV": 0.88}, "lines": [{"line": "O 1s", "atom": "O1", "which_is": "O in N2O, bonded to N, and to Ga of the surface", "atoms_like_it_with_itself": 1, "bond_lengths_ang": {"N": [1.36], "surface Ga": [1.87]}, "height_over_the_clean_face's_outermost_heavy_atom_ang": 1.8, "binding_energy_eV": {"r²SCAN": 536.4, "HSE06": 536.36, "PBEsol": 536.57}, "shifts": [{"from": "free N2O's O bonded to N", "eV": {"r²SCAN": -5.41, "HSE06": -5.33, "PBEsol": -5.25}, "initial-state_part_in_r²SCAN_eV": -2.18, "final-state_part_in_r²SCAN_eV": -3.23}], "in_r²SCAN": {"bader_charge_without_and_with_the_hole_e": [-0.74, -0.44], "species'_gain_of_bader_electrons_with_the_hole": 0.42, "correction_for_the_hole's_images_already_included_eV": 3.28}}, {"line": "N 1s", "atom": "N2", "which_is": "N in N2O, bonded to N, and to N of the surface", "atoms_like_it_with_itself": 1, "bond_lengths_ang": {"N": [1.24], "surface N": [1.45]}, "height_over_the_clean_face's_outermost_heavy_atom_ang": 1.3, "binding_energy_eV": {"r²SCAN": 404.71, "HSE06": 404.81, "PBEsol": 404.77}, "shifts": [{"from": "the substrate's own line", "eV": {"r²SCAN": 2.92, "HSE06": 3.02, "PBEsol": 2.69}, "initial-state_part_in_r²SCAN_eV": 1.74, "final-state_part_in_r²SCAN_eV": 1.18}, {"from": "free N2O's N bonded to N", "eV": {"r²SCAN": -3.81, "HSE06": -3.92, "PBEsol": -3.7}, "initial-state_part_in_r²SCAN_eV": -0.69, "final-state_part_in_r²SCAN_eV": -3.12}], "in_r²SCAN": {"bader_charge_without_and_with_the_hole_e": [-0.16, -0.42], "species'_gain_of_bader_electrons_with_the_hole": 0.57, "correction_for_the_hole's_images_already_included_eV": 3.28}}, {"line": "N 1s", "atom": "N3", "which_is": "N in N2O, bonded to N and O", "atoms_like_it_with_itself": 1, "bond_lengths_ang": {"N": [1.24], "O": [1.36]}, "height_over_the_clean_face's_outermost_heavy_atom_ang": 2.2, "doubt": "Its energy was slow to settle, probably as electrons drifted into a level that the hole pulls down. So every functional's value may include some or all of that transfer, and a measured line may be split, or lie higher. ", "binding_energy_eV": {"r²SCAN": 405.4, "HSE06": 405.6, "PBEsol": 405.44}, "shifts": [{"from": "the substrate's own line", "eV": {"r²SCAN": 3.61, "HSE06": 3.81, "PBEsol": 3.36}, "initial-state_part_in_r²SCAN_eV": 2.4, "final-state_part_in_r²SCAN_eV": 1.21}, {"from": "free N2O's N bonded to N and O", "eV": {"r²SCAN": -7.2, "HSE06": -7.26, "PBEsol": -6.95}, "initial-state_part_in_r²SCAN_eV": -3.72, "final-state_part_in_r²SCAN_eV": -3.48}], "in_r²SCAN": {"bader_charge_without_and_with_the_hole_e": [0.17, -0.16], "species'_gain_of_bader_electrons_with_the_hole": 0.52, "correction_for_the_hole's_images_already_included_eV": 3.26}}, {"line": "Ga 2p3/2", "atom": "Ga4", "which_is": "surface Ga bonded to 3 N, and to O of the species", "atoms_like_it_with_itself": 1, "bond_lengths_ang": {"N": [1.92, 1.92, 1.94], "species O": [1.87]}, "height_over_the_clean_face's_outermost_heavy_atom_ang": 0.0, "binding_energy_eV": {"r²SCAN": 1121.98, "HSE06": 1122.01, "PBEsol": 1121.88}, "shifts": [{"from": "the substrate's own line", "eV": {"r²SCAN": 0.42, "HSE06": 0.49, "PBEsol": 0.39}, "initial-state_part_in_r²SCAN_eV": 0.16, "final-state_part_in_r²SCAN_eV": 0.26}], "in_r²SCAN": {"bader_charge_without_and_with_the_hole_e": [1.67, 1.97], "correction_for_the_hole's_images_already_included_eV": 3.08}}, {"line": "N 1s", "atom": "N5", "which_is": "surface N bonded to 3 Ga, and to N of the species", "atoms_like_it_with_itself": 1, "bond_lengths_ang": {"Ga": [1.94, 1.94, 1.94], "species N": [1.45]}, "height_over_the_clean_face's_outermost_heavy_atom_ang": -0.1, "binding_energy_eV": {"r²SCAN": 402.91, "HSE06": 402.97, "PBEsol": 403.17}, "shifts": [{"from": "the substrate's own line", "eV": {"r²SCAN": 1.12, "HSE06": 1.18, "PBEsol": 1.09}, "initial-state_part_in_r²SCAN_eV": 0.66, "final-state_part_in_r²SCAN_eV": 0.46}], "in_r²SCAN": {"bader_charge_without_and_with_the_hole_e": [-1.09, -0.99], "correction_for_the_hole's_images_already_included_eV": 3.13}}], "agreement_of_the_functionals": {"shifts_whose_sign_they_agree_on": 7, "shifts_whose_sign_they_disagree_on": 0, "their_mean_span": "0.24 eV, or 7% of the shifts' mean size"}, "clean_face's_top_atoms'_binding_energies_in_r²SCAN_eV": ["N bonded to 3 Ga, 0.0 Å deep: 400.98", "Ga bonded to 3 N, 0.3 Å deep: 1122.21", "Ga bonded to 4 N, 0.8 Å deep: 1121.22", "N bonded to 4 Ga, 0.9 Å deep: 402.21"], "structure": {"about": "In Å, with z along the outward normal. The atoms with lines are numbered, and the rest of the species and the slab's nearest atoms follow.", "cell_ang": [[10.845, 0.0, 0.0], [-4.937, 9.095, 0.0], [0.0, 0.0, 22.0]], "atoms": ["O1 0.00 0.00 0.00", "N2 -1.04 1.91 -0.57", "N3 -0.63 1.16 0.33", "Ga4 0.12 -0.22 -1.85", "N5 -0.80 1.48 -1.94", "N -0.94 -1.57 -2.73", "N 1.83 -0.07 -2.73", "Ga -2.55 1.25 -2.74", "Ga 0.34 2.83 -2.74", "N -2.18 0.72 -4.59", "N 0.59 2.22 -4.59", "N -3.42 2.97 -2.74", "N -0.63 4.49 -2.74", "Ga -1.25 -0.99 -4.60", "Ga 1.52 0.51 -4.60", "N 1.99 2.98 -1.86", "Ga -4.96 5.81 -2.64", "Ga -2.17 7.32 -2.64", "Ga 2.84 1.39 -2.09", "Ga -2.71 -1.62 -2.09", "N -3.57 -0.04 -1.86", "Ga -2.40 4.43 -2.06", "N -3.26 6.01 -1.86"]}, "run_times": ["the ground state of a slab in VASP, in PBEsol and then r²SCAN and then HSE06, with its answer to a field (99 atoms): 1,568 s on 16 vCPUs (AMD EPYC).", "a core hole of a slab in VASP, in PBEsol and then r²SCAN and then HSE06, 5 runs (99 atoms): 894 to 1,245 s each on 16 vCPUs (AMD EPYC, Intel Xeon)."]}